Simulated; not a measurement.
{"formula": "CaSnO3", "space_group": "Pnma", "property": "electronic permittivity and Born charges", "method": {"name": "HSE06 perturbation theory, with the ions held, on the structure from r²SCAN", "program": "dft", "known_error": "In our tests of HSE06 on 19 crystals without moments, the electronic permittivity was typically 2% from the measured one, and at worst 35% too low."}, "notes": ["The indices and the reflectance, at normal incidence, hold well below the gap and above the vibrations, and the polarisability is by Clausius and Mossotti's relation. A single permittivity is a mean over directions, and the single index and the reflectance follow from the mean electronic permittivity. The principal indices are listed lowest first, and the birefringence is their spread.", "Tensors have x along a and y in the plane of a and b, and a Born tensor is that of the atom at its site's listed position, with a row for each direction of the field. An element's sites are numbered in the structure's order.", "The structure's stability wasn't tested in HSE06.", "The values leave out spin–orbit coupling.", "The remaining notes are on the crystal's structure and ground state.", "The gap in r²SCAN is typically 20 to 30% too narrow, by our tests."], "values": {"electronic_permittivity": 3.75, "refractive_index": 1.94, "principal_refractive_indices": [1.933, 1.938, 1.942], "birefringence": 0.009, "reflectance_below_the_gap": 0.102, "electronic_polarisability_Å3_per_formula_unit": 7.07, "electronic_permittivity_tensor": [[3.77, 0, 0], [0, 3.74, 0], [0, 0, 3.76]], "born_charges_e": [{"site": "Ca", "mean": 2.41, "tensor": [[2.43, 0, 0.17], [0, 2.36, 0], [0.1, 0, 2.45]]}, {"site": "Sn", "mean": 4.27, "tensor": [[4.32, -0.02, -0.21], [-0.14, 4.26, -0.31], [0.25, 0.4, 4.24]]}, {"site": "O1", "mean": -2.23, "tensor": [[-1.76, 0, -0.15], [0, -2.96, 0], [-0.07, 0, -1.97]]}, {"site": "O2", "mean": -2.23, "tensor": [[-2.49, 0.09, 0.57], [0.09, -1.83, 0], [0.55, -0.02, -2.36]]}]}, "structure": {"cell": {"a": 5.684, "b": 7.894, "c": 5.513}, "sites": [["Ca", "4c", 0.0533, 0.25, 0.4859], ["Sn", "4a", 0, 0, 0], ["O", "4c", 0.4615, 0.25, 0.6034], ["O", "8d", 0.2012, 0.5542, 0.6978]], "relaxed_in": "r²SCAN", "starting_structure": "a measured one from the Crystallography Open Database"}, "ground_state": {"method": "r²SCAN", "program": "dft", "energy_above_hull_meV_per_atom": 0, "magnetic_order": "none"}, "notes_on_the_results": {"notes": ["The field's k-mesh was a little too coarse. So the response is corrected by two thirds of the change that r²SCAN shows from that mesh to a converged one, since HSE06's electronic permittivity changed by about that share in our tests. Uncorrected, its mean is 3.75."]}, "run_times": {"this_property": ["HSE06 single point (20 atoms, 18 k-points): 43 s on 16 vCPUs (AMD EPYC).", "HSE06 DFPT permittivity and Born charges with their ground state (20 atoms, 18 k-points): 7.7 min on 16 vCPUs (Intel Xeon).", "r²SCAN DFPT permittivity and Born charges with their ground state, 2 runs (20 atoms): 31 s (18 k-points) and 3.0 min (36 k-points, 144-point k-mesh for the field's response in a reduced basis) on 16 vCPUs (AMD EPYC).", "Together these used 3.2 vCPU-hours."]}}